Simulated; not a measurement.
{"formula": "Ba2CoRuO6", "space_group": "C2/m", "property": "refractive index and optical absorption", "method": {"name": "r²SCAN+U by independent particles, moved to HSE06's gap, without excitons, local fields, phonons or spin–orbit coupling", "program": "dft", "known_error": "We have no test on magnets, and in our tests on 54 other crystals with direct gaps over 1.2 eV, it missed the refractive index measured below the gap by 3% on average."}, "notes": ["The onsets share the error of HSE06's gap. In our tests on 44 magnetic insulators of 3d metals, HSE06 missed the measured gap, mostly an edge of absorption, by 0.7 eV on average, and was usually too wide.", "The remaining notes are on the crystal's structure and ground state.", "r²SCAN+U can choose the wrong magnetic order, or give one to a crystal that really has none.", "With a U, an order of the d orbitals can distort a crystal far more than it really does."], "caution": "Some of these results are doubtful; see the notes after them.", "values": {"refractive_index_at_long_wavelengths": 2.46, "electronic_permittivity": 6.04, "refractive_index_at_589_nm": 2.79, "refractive_index_at_589_nm_by_polarisation": {"along b": 2.47, "at 23° from c": 2.57, "at 44° from a": 3.26}, "birefringence_at_long_wavelengths": 0.341, "birefringence_at_589_nm": 0.794, "abbe_number": null, "onset_of_direct_absorption_at_1_per_μm_eV": 2.42, "onset_above_band_gap_eV": 0.13, "onset_of_direct_absorption_at_10_per_μm_eV": 2.48, "direct_absorption_at_589_nm_per_μm": 0, "efficiency_of_an_ideal_solar_cell_0.5_μm_thick_by_direct_absorption_percent": 13.5}, "structure": {"cell": {"a": 9.806, "b": 5.789, "c": 10.046, "beta": 110.58}, "sites": [["Ba", "4i", 0.1262, 0, 0.3892], ["Ba", "4i", 0.2915, 0, 0.8604], ["Co", "2a", 0, 0, 0], ["Co", "2d", 0, 0.5, 0.5], ["Ru", "4i", 0.4041, 0, 0.2301], ["O", "4i", 0.1944, 0, 0.1229], ["O", "4i", 0.3969, 0, 0.6305], ["O", "8j", 0.0536, 0.2588, 0.88], ["O", "8j", 0.1218, 0.2772, 0.6292]], "relaxed_in": "r²SCAN+U (U = 2.3 eV on Co)", "starting_structure": "a guess, made by putting other elements into another crystal's structure, and relaxing or resizing it with learned potentials"}, "ground_state": {"method": "r²SCAN+U", "program": "dft", "energy_above_hull_meV_per_atom": 0, "magnetic_order": "antiferromagnetic", "kind_of_order_is_decided_in_this_method": false}, "notes_on_the_results": {"notes": ["Every transition is moved up by 1.42 eV, which makes the least direct gap 2.31 eV, as in HSE06. The band gap in HSE06 is 2.29 eV, and without phonons nothing is absorbed between the two.", "The transition across r²SCAN+U's least direct gap is forbidden or nearly so: its Kane energy 2|p|²/m is under 0.01 eV. The first transition at that point whose mean Kane energy is 1 eV or more lies 2.47 eV higher.", "Some polarisation reaches 1 per μm at 2.41 eV, and at 2.81 eV all of them do, a spread of 0.40 eV. The first polarisation lies at 35° from a and the last along b, 90° apart.", "Up to 9 eV, the mean ε₂, smoothed, has peaks of 6.4 at 2.7 eV, 4.0 at 3.6 eV, 4.5 at 4.6 eV and 5.1 at 6.6 eV.", "The mean index rises by 0.7239 from 656 to 486 nm, for an Abbe number of 2.5, which doesn't count, since the crystal absorbs at or near those wavelengths.", "Sunlight (AM1.5G) offers 9.1 mA/cm² above the band gap of 2.29 eV, of which a film 500 nm thick on a mirror, with no reflection at its front, absorbs 7.4. With only the radiative loss of a perfect absorber with that gap, a film's efficiency would be 13.5%. That is as uncertain as the absorption near the edge.", "The shift exceeds the gap that it corrects, so the strength of the absorption near the edge is uncertain. Where that absorption is strong, the index is uncertain too, even at long wavelengths. In a magnet one shift for all transitions is crude, and those within an ion's own shell, which colour many such crystals, are missing.", "HSE06 can hold up moments and open a false gap in a compound of a 4d or 5d metal that is really a metal, as many ruthenates and molybdates are.", "The remaining notes are on the crystal's structure and ground state.", "The crystal's relaxation began in space group R-3m with 20 atoms in the primitive cell, and didn't keep that symmetry.", "The magnetic order is undecided, since the states that were compared may fill their orbitals differently.", "Against the structure on which the magnetic orders were first compared, the lowest one's relaxation strains the crystal by up to 2.3% and shifts atoms by up to 0.18 Å.", "The crystal has moments on Ru, which has no U, and in our tests on such compounds the gap in r²SCAN+U was typically a third of HSE06's.", "The ground state leaves out spin–orbit coupling, which is strong on Ru, and can change or remove the moments, and with them the order and any gap."]}, "run_times": {"this_property": ["HSE06 single point with band energies (40 atoms, 18 k-points, bands at 6 k-points, spin-polarised): 92 s on 32 vCPUs (AMD EPYC).", "r²SCAN+U single point with independent-particle optics, 2 runs (40 atoms, 80 k-points, spin-polarised): 3.2 min (1 k-point for the optics, 131 empty bands) and 79 min (196 empty bands) on 16 vCPUs (AMD EPYC).", "Together these used 23 vCPU-hours."]}}